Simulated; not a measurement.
{"material": "amorphous SiO₂/largely crystalline HfO₂ with an oxide layer of 50% La and 50% Sm", "family": "dipole layers between amorphous silica and largely crystalline hafnia", "design": {"dopant": "La", "codopant": "Sm", "share": 50}, "added_cations_1e14_per_cm2": {"La": 3.63, "Sm": 3.63}, "method": "Learned potentials made this structure. NEP89 quenched the two films, and PET-MAD relaxed them, and then, with every mass set to 25 u, melted the middle of the stack at 5000 K, held it at 3200 K for 4.5 ps, cooled it to 1400 K in 9 ps and then to 100 K, and relaxed it. r²SCAN in our DFT code at 500 eV (PAW, Γ point, dipole correction) then relaxed it for up to 12 steps, towards 0.12 eV/Å. Atoms tagged 0 stayed where the potentials put them, and those tagged 2 moved as one body. The undoped stacks' and crystalline oxides' values were calculated beforehand in our DFT code, with the same PAW files. A threshold shift is the vacuum step of a blank, which is the same stack with a layer of HfO₂, less this stack's. The learned potential is poor for open 4f shells, so it melted Y in place of Sm, and only the DFT relaxation tells the two apart. There Sm is trivalent, with its 4f electrons held in the core, so their levels are left out of the gap.", "check_against_measurements": "This method missed its check: for six elements, differences between mean shifts were 0.32 V off, where 0.25 was allowed and predicting no change gives 0.44. That supports a large change's direction, and not its size. The other quantities are unchecked. No measured shift was compared for Sm.", "limits": "There is no silicon channel, gate metal or fixed charge, and the layer was put at the interface by hand. The potentials have no explicit long-range electrostatics. PET-MAD's energies favour large dipoles more than r²SCAN's do, so it probably exaggerates differences between layers. The slab's free faces can set its gap. The melt's height is fixed by an assumed volume for each oxide, which the added thickness mostly repeats.", "note": "This is one small glass. Its step scatters from glass to glass by 0.6 to 1.2 V, depending on the layer, so only the mean of many is a prediction. A state's shares are as our DFT code divides it among the atoms, and another division would give other shares.", "caution": "Some of these results are doubtful; see the notes after them.", "zero_of_the_shifts": "The blank only adds HfO₂ to HfO₂, which should shift nothing, yet its vacuum step lies 0.26 ± 0.05 V from that of the stack with no layer, for an unknown cause. So the zero of these shifts is unsure by about that much, and those from the blank were mostly more negative than the measured ones.", "threshold_shift_of_all_cells_V": {"mean": -0.546, "standard_error": 0.072, "cells": 128, "mean_from_the_stack_with_no_layer": -0.282}, "r2SCAN": {"vacuum_step_hafnia_less_silica_eV": -0.086, "slab_gap_eV": 3.181, "highest_filled_state_shares": {"O": 0.93, "Si": 0.0, "Hf": 0.01, "La": 0.0, "Sm": 0.05}, "lowest_empty_state_shares": {"O": 0.66, "Si": 0.11, "Hf": 0.02, "La": 0.16, "Sm": 0.06}, "threshold_shift_V": -1.913, "largest_force_left_eV_per_angstrom": 0.096, "dopants": {"La": {"effective_coordination_number": 5.05, "oxygen_bond_angstrom": 2.349, "share_of_its_oxygens_on_Si": 0.06, "share_of_its_oxygens_on_Hf": 0.69}, "Sm": {"effective_coordination_number": 5.06, "oxygen_bond_angstrom": 2.304, "share_of_its_oxygens_on_Si": 0.12, "share_of_its_oxygens_on_Hf": 0.59}}, "Si_O_Si_bridges": 48, "oxygens_on_one_Si": 1, "O_O_bonds": 0}, "HSE06_on_that_structure": {"vacuum_step_hafnia_less_silica_eV": -0.118, "slab_gap_eV": 4.015}, "structure_from_the_learned_potentials": {"cell_angstrom": [10.5, 10.5, 30.0], "elements": "O O O O Si O O Si O O O Si O O Si O O Si O O O O O O O O O O Si O Si O Si O O Si O Si O O O O Si O Si O O Si O O Si Si Si O O Si O O O O O Si Si O Si Si O Si Si Si O O O O O O O O O O O Hf Hf O Hf Hf O O O O O O O O O O O O O Hf O Hf O Hf O O O Hf O O O O Hf O O O O O Hf O Hf O Hf Hf Hf Hf Hf Hf Hf Hf O O O Hf Hf O O Hf O O O Hf O Hf La O O O La O O Sm La Sm Sm O O O La O O O Sm O", "tags": "10111101010011110011001101001001100010001001010101010111000000010100100111211111222121211122212122222212121112221111221211211111212212222222111211111111111111111111", "positions_angstrom": [[1.237, 1.904, 10.175], [8.316, 8.392, 5.675], [4.684, 3.966, 11.946], [1.184, 0.29, 12.309], [1.286, 1.871, 11.789], [8.746, 4.708, 12.48], [6.318, 6.711, 5.497], [4.295, 2.386, 11.762], [1.421, 1.264, 5.751], [6.502, 0.449, 10.796], [6.534, 1.057, 6.176], [5.37, 5.598, 6.188], [4.465, 9.408, 10.562], [4.404, 5.071, 9.728], [8.608, 8.787, 11.681], [0.026, 2.702, 12.327], [9.181, 1.003, 5.817], [1.27, 0.757, 9.048], [8.123, 10.071, 12.52], [7.909, 2.272, 11.864], [0.269, 9.429, 5.951], [5.67, 9.144, 5.983], [8.101, 7.4, 12.385], [3.259, 7.411, 9.386], [2.613, 5.385, 7.792], [6.623, 5.564, 11.207], [7.86, 4.992, 8.353], [8.038, 2.604, 7.533], [5.033, 5.354, 11.179], [3.978, 0.631, 5.951], [2.709, 4.539, 6.407], [9.069, 6.164, 10.313], [3.669, 8.03, 10.831], [3.137, 3.019, 6.705], [5.168, 0.045, 8.249], [8.206, 8.943, 8.576], [1.193, 9.841, 9.842], [0.126, 0.5, 6.334], [1.202, 4.577, 5.815], [2.591, 0.856, 8.121], [2.746, 2.302, 12.348], [9.595, 8.329, 7.997], [6.825, 8.054, 6.258], [4.381, 6.801, 11.68], [2.78, 1.459, 6.62], [4.289, 1.642, 10.292], [8.992, 4.563, 6.013], [8.128, 5.96, 11.635], [10.44, 6.802, 6.023], [5.272, 1.504, 12.704], [10.389, 5.257, 6.496], [1.099, 9.413, 11.39], [3.793, 6.082, 8.632], [10.232, 8.702, 11.798], [9.388, 3.633, 10.141], [6.969, 1.006, 12.391], [3.939, 5.173, 5.52], [8.042, 10.459, 8.01], [7.034, 8.044, 7.887], [0.086, 0.824, 7.946], [4.993, 6.322, 7.589], [9.786, 8.22, 6.382], [7.77, 4.099, 7.003], [8.141, 8.856, 10.157], [9.235, 4.966, 9.222], [5.157, 0.268, 9.907], [6.305, 4.276, 6.345], [5.329, 0.082, 6.626], [9.123, 3.292, 11.718], [7.97, 1.132, 6.898], [10.423, 5.112, 8.13], [2.367, 8.463, 11.743], [4.744, 9.015, 18.709], [9.908, 3.558, 20.843], [5.766, 7.064, 24.449], [1.955, 3.842, 17.5], [1.94, 3.643, 20.39], [10.062, 5.369, 18.91], [4.645, 0.036, 20.868], [7.351, 8.482, 18.593], [8.529, 1.812, 22.687], [1.809, 8.809, 24.075], [4.395, 0.061, 22.976], [1.658, 8.687, 15.269], [9.643, 3.562, 22.976], [3.285, 3.416, 18.927], [5.807, 5.307, 22.493], [9.685, 1.881, 15.238], [7.224, 7.051, 20.659], [10.08, 8.628, 18.933], [8.208, 7.058, 24.502], [2.956, 0.06, 24.5], [3.28, 5.311, 22.688], [4.536, 8.754, 14.832], [0.516, 7.062, 24.447], [4.666, 3.508, 20.818], [5.766, 3.56, 24.451], [0.558, 8.808, 22.49], [2.957, 3.56, 24.503], [1.808, 5.31, 24.075], [8.208, 0.06, 24.5], [7.061, 8.809, 24.077], [1.96, 6.804, 17.359], [1.809, 1.808, 24.076], [9.994, 0.076, 20.798], [0.557, 5.311, 22.489], [9.076, 3.852, 16.977], [0.725, 1.752, 20.397], [4.672, 7.152, 20.654], [3.28, 1.811, 22.687], [8.531, 8.809, 22.686], [8.528, 5.311, 22.686], [5.958, 5.309, 20.323], [1.955, 6.936, 20.194], [9.664, 7.228, 16.846], [9.93, 7.042, 20.885], [8.207, 3.562, 24.503], [5.807, 1.802, 22.494], [0.698, 8.502, 17.069], [0.556, 1.801, 22.491], [3.537, 7.164, 18.71], [7.324, 2.193, 18.448], [7.059, 1.808, 24.078], [6.106, 8.787, 20.344], [3.405, 0.087, 19.29], [0.78, 5.319, 20.479], [8.667, 3.672, 19.04], [8.666, 7.002, 19.148], [4.394, 3.561, 22.98], [6.065, 1.904, 20.294], [2.957, 7.06, 24.501], [5.808, 8.808, 22.493], [2.163, 9.035, 18.633], [9.645, 0.061, 22.974], [7.06, 5.31, 24.078], [3.28, 8.81, 22.686], [0.516, 3.562, 24.445], [4.395, 7.062, 22.977], [5.767, 0.061, 24.449], [0.516, 0.06, 24.447], [7.181, 3.607, 20.559], [0.877, 8.795, 20.43], [4.306, 5.214, 18.953], [9.645, 7.061, 22.974], [8.646, 0.076, 18.573], [7.397, 5.385, 18.762], [7.605, 0.041, 16.401], [10.396, 10.312, 16.753], [7.578, 2.503, 15.974], [7.076, 0.103, 20.329], [4.554, 6.983, 16.966], [0.366, 5.283, 16.614], [5.973, 8.68, 16.568], [0.888, 1.894, 16.797], [9.08, 10.467, 14.802], [7.238, 1.13, 14.037], [2.654, 1.074, 15.921], [2.001, 0.004, 20.752], [3.131, 10.397, 14.282], [1.55, 5.509, 14.903], [10.038, 2.032, 18.776], [4.611, 1.782, 18.808], [2.999, 6.941, 15.32], [2.078, 1.561, 18.804]]}, "structure_after_r2SCAN": {"cell_angstrom": [10.5, 10.5, 30.0], "elements": "O O O O Si O O Si O O O Si O O Si O O Si O O O O O O O O O O Si O Si O Si O O Si O Si O O O O Si O Si O O Si O O Si Si Si O O Si O O O O O Si Si O Si Si O Si Si Si O O O O O O O O O O O Hf Hf O Hf Hf O O O O O O O O O O O O O Hf O Hf O Hf O O O Hf O O O O Hf O O O O O Hf O Hf O Hf Hf Hf Hf Hf Hf Hf Hf O O O Hf Hf O O Hf O O O Hf O Hf La O O O La O O Sm La Sm Sm O O O La O O O Sm O", "tags": "10111101010011110011001101001001100010001001010101010111000000010100100111211111222121211122212122222212121112221111221211211111212212222222111211111111111111111111", "positions_angstrom": [[1.251, 1.928, 10.144], [8.316, 8.392, 5.675], [4.73, 4.001, 11.94], [1.229, 0.34, 12.297], [1.315, 1.91, 11.757], [8.702, 4.666, 12.429], [6.318, 6.711, 5.497], [4.324, 2.432, 11.706], [1.421, 1.264, 5.751], [6.498, 0.429, 10.737], [6.534, 1.057, 6.176], [5.37, 5.598, 6.188], [4.395, 9.459, 10.544], [4.398, 5.073, 9.724], [8.582, 8.783, 11.694], [0.056, 2.736, 12.295], [9.181, 1.003, 5.817], [1.27, 0.757, 9.048], [8.01, 10.038, 12.506], [7.977, 2.198, 11.649], [0.269, 9.429, 5.951], [5.67, 9.144, 5.983], [8.126, 7.376, 12.392], [3.268, 7.418, 9.373], [2.613, 5.385, 7.792], [6.623, 5.615, 11.165], [7.86, 4.992, 8.353], [8.038, 2.604, 7.533], [5.039, 5.388, 11.162], [3.978, 0.631, 5.951], [2.709, 4.539, 6.407], [9.081, 6.168, 10.301], [3.647, 8.056, 10.82], [3.137, 3.019, 6.705], [5.168, 0.045, 8.249], [8.206, 8.943, 8.576], [1.173, 9.857, 9.86], [0.126, 0.5, 6.334], [1.202, 4.577, 5.815], [2.591, 0.856, 8.121], [2.777, 2.361, 12.288], [9.595, 8.329, 7.997], [6.825, 8.054, 6.258], [4.386, 6.833, 11.657], [2.78, 1.459, 6.62], [4.308, 1.699, 10.233], [8.992, 4.563, 6.013], [8.135, 5.958, 11.613], [10.44, 6.802, 6.023], [5.289, 1.519, 12.618], [10.389, 5.257, 6.496], [1.098, 9.444, 11.422], [3.793, 6.082, 8.632], [10.207, 8.786, 11.84], [9.446, 3.64, 10.106], [6.997, 1.022, 12.32], [3.939, 5.173, 5.52], [8.042, 10.459, 8.01], [7.034, 8.044, 7.887], [0.086, 0.824, 7.946], [4.993, 6.322, 7.589], [9.786, 8.22, 6.382], [7.77, 4.099, 7.003], [8.154, 8.828, 10.153], [9.235, 4.966, 9.222], [5.14, 0.29, 9.892], [6.305, 4.276, 6.345], [5.329, 0.082, 6.626], [9.144, 3.271, 11.666], [7.97, 1.132, 6.898], [10.423, 5.112, 8.13], [2.34, 8.447, 11.729], [4.838, 9.291, 18.501], [9.995, 3.87, 20.656], [5.871, 7.359, 24.27], [2.052, 4.246, 17.422], [2.034, 3.941, 20.264], [10.103, 5.708, 18.72], [4.744, 0.312, 20.671], [7.447, 8.758, 18.497], [8.634, 2.107, 22.508], [1.914, 9.104, 23.896], [4.5, 0.356, 22.797], [1.832, 9.034, 15.041], [9.748, 3.858, 22.797], [3.386, 3.725, 18.805], [5.912, 5.602, 22.314], [9.726, 2.116, 15.062], [7.303, 7.35, 20.603], [10.186, 8.799, 18.699], [8.313, 7.354, 24.322], [3.061, 0.355, 24.321], [3.385, 5.606, 22.508], [4.771, 9.018, 14.623], [0.62, 7.357, 24.268], [4.764, 3.81, 20.641], [5.871, 3.855, 24.272], [0.664, 9.104, 22.311], [3.062, 3.855, 24.324], [1.913, 5.605, 23.896], [8.313, 0.355, 24.32], [7.166, 9.104, 23.897], [2.06, 7.134, 17.113], [1.914, 2.103, 23.896], [10.112, 0.338, 20.587], [0.662, 5.606, 22.31], [9.096, 4.128, 16.805], [0.837, 2.054, 20.226], [4.761, 7.454, 20.463], [3.384, 2.106, 22.508], [8.636, 9.104, 22.507], [8.633, 5.606, 22.506], [6.016, 5.59, 20.17], [2.04, 7.201, 19.965], [9.838, 7.719, 16.241], [10.046, 7.336, 20.738], [8.312, 3.857, 24.324], [5.912, 2.097, 22.314], [0.85, 8.832, 16.835], [0.661, 2.096, 22.312], [3.632, 7.456, 18.503], [7.429, 2.445, 18.31], [7.164, 2.103, 23.898], [6.164, 9.101, 20.184], [3.504, 0.388, 19.092], [0.859, 5.602, 20.287], [8.745, 3.962, 18.873], [8.695, 7.284, 19.146], [4.499, 3.856, 22.8], [6.174, 2.186, 20.116], [3.062, 7.355, 24.322], [5.912, 9.103, 22.314], [2.264, 9.33, 18.468], [9.75, 0.356, 22.795], [7.165, 5.605, 23.898], [3.384, 9.105, 22.507], [0.621, 3.857, 24.266], [4.5, 7.357, 22.797], [5.872, 0.356, 24.27], [0.621, 0.356, 24.268], [7.274, 3.896, 20.389], [0.977, 9.079, 20.226], [4.402, 5.517, 18.789], [9.75, 7.356, 22.795], [8.784, 0.334, 18.458], [7.458, 5.706, 18.64], [7.713, 0.23, 16.285], [10.561, 10.659, 16.655], [7.624, 2.685, 15.852], [7.18, 0.394, 20.186], [4.678, 7.208, 16.777], [0.353, 5.642, 16.334], [6.185, 8.843, 16.398], [1.008, 2.288, 16.613], [9.245, 10.587, 14.7], [7.312, 1.316, 13.91], [2.894, 1.371, 15.876], [2.108, 0.296, 20.559], [3.342, 10.68, 14.219], [1.687, 5.658, 14.638], [10.14, 2.347, 18.617], [4.716, 2.087, 18.646], [3.15, 7.162, 15.049], [2.192, 1.895, 18.659]]}, "notes_on_the_results": {"known_limit": "Where our DFT code holds a lanthanide's 4f shell in the core, it uses pslibrary's PAW files with an added f projector. That projector was set by agreement with VASP, so a repeat in VASP isn't wholly independent. "}, "run_times": ["melt and quench of 2 cells with the learned potential PET-MAD, 64 runs (164 atoms): 2,513 to 6,662 s each on 4 vCPUs (AMD EPYC, Intel Xeon).", "r²SCAN relaxation in our DFT code, 128 runs (164 atoms): 166 to 1,082 s each on 16 vCPUs (AMD EPYC, Intel Xeon).", "HSE06 single point in our DFT code, 4 runs (164 atoms): 564 to 1,004 s each on 16 vCPUs (AMD EPYC, Intel Xeon)."]}